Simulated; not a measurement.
{"formula": "BiTeO4", "space_group": "C2", "property": "point defect", "of": {"defect": "N on O's site", "site": ["O", "4c", 0.0989, 0.3019, 0.3584]}, "method": {"name": "r²SCAN supercell at one k-point, searched from several starting structures in PBEsol, corrected for its size, and set against HSE06's band edges", "program": "VASP 6.6.1, with our DFT code for the band edges and the permittivity, and pydefect 0.10.1 for the correction", "known_error": "Twenty-four acceptors' levels were 0.26 eV from measured ones on average, and mostly too deep; formation energies were 0.5 eV off for Schottky and Frenkel pairs, nearly all in halides, and a like calculation of neutral oxygen vacancies was 0.8 eV off."}, "notes": ["N₂ and O₂ are taken as no richer than at 1000 K and 1 bar, and all else is at 0 K.", "Each charge's spin was chosen at a k-point that splits degenerate levels, and in PBEsol unless another came close there, so a higher one may be the true one. Only the nearest neighbours are listed, so longer bonds may be left out. In such a compound of Bi, HSE06's gap may be too wide as well as too narrow, and the levels' depths err with it. The edges' error also passes into the formation energies of charged states, and of those with a shallow or localised carrier.", "The remaining notes are on the crystal's structure and ground state.", "With spin–orbit coupling a gap in r²SCAN is usually too narrow, so it needn't be nearer the real one than the gap without."], "caution": "Some of these results are doubtful; see the notes after them.", "values": {"host_band_gap_eV": 3.74, "stable_charges": [1, 0, -1], "transition_levels": [{"charges": "+1/0", "above_valence_band_eV": 1.06, "below_conduction_band_eV": 2.69}, {"charges": "0/-1", "above_valence_band_eV": 1.3, "below_conduction_band_eV": 2.44}], "formation_energy_with_fermi_level_at_valence_band_top_eV": {"+1": 3.19, "0": 4.24, "-1": 5.55}, "formation_energy_with_fermi_level_in_mid_gap_eV": 3.68, "growth_for_these_energies": {"favours_the_defect": "most", "chemical_potentials_from_elements_at_0_K_eV": {"N": -1.03, "O": -1.19}, "in_equilibrium_with": ["N₂ gas at 1000 K and 1 bar", "solid Bi₂O(TeO₃)₂ from the Materials Project"]}, "unpaired_electrons": {"+1": 2, "0": 1, "-1": 0}, "capture_of_a_carrier": {"charge_before": 0, "captures": "electron", "zero_phonon_line_eV": 2.44, "relaxation_energy_eV": 1.35, "mean_phonon_energy_meV": 40, "huang_rhys_factor": 33.4, "classical_barrier_to_nonradiative_capture_eV": 0.22, "emission_peak_if_radiative_eV": 1.09, "emission_width_at_300_K_eV": 0.68}}, "structure": {"cell": {"a": 12.788, "b": 5.608, "c": 10.306, "beta": 114.56}, "sites": [["Bi", "2a", 0, 0, 0], ["Bi", "2b", 0, 0.0673, 0.5], ["Bi", "4c", 0.2251, 0.5085, 0.0986], ["Te", "4c", -0.0006, 0.552, 0.2493], ["Te", "4c", 0.2328, 0.6301, 0.6354], ["O", "4c", 0.0685, 0.767, 0.4058], ["O", "4c", 0.0784, 0.331, 0.9065], ["O", "4c", 0.1003, 0.6675, 0.1662], ["O", "4c", 0.0989, 0.3019, 0.3584], ["O", "4c", 0.1033, 0.7924, 0.874], ["O", "4c", 0.111, 0.4527, 0.6699], ["O", "4c", 0.1833, 0.9416, 0.6541], ["O", "4c", 0.1849, 0.148, 0.1585]], "relaxed_in": "r²SCAN", "starting_structure": "a calculated one from the Alexandria database"}, "ground_state": {"method": "r²SCAN", "program": "our DFT code", "energy_above_hull_meV_per_atom": 0, "magnetic_order": "none"}, "notes_on_the_results": {"notes": ["Charges from +1 to −1 were calculated, in a supercell of 72 atoms whose images lie 10.3 Å apart. There, at one mean-value k-point, away from Γ, VASP relaxed 13 defect structures with PBEsol, and then, with r²SCAN, the best at each charge that the defect held. A relaxation stops, often at its first step in the second functional, once it is predicted to gain under 4 meV more in the first or 8 meV in the second, and that gain is counted. One that runs out of steps may have up to 50 meV left. The size correction (after Kumagai and Oba) uses a static permittivity of 24 to 67 by axis. Of three sites it is on the one that is lowest at a charge of −1, by 0.28 and 0.32 eV in PBEsol. Its other charges were started only there, and on another site its levels may differ. Of the eight sites that O has, only three were calculated.", "Aligned by the mean electrostatic potential, HSE06's valence-band top lies 0.51 eV below r²SCAN's, and its conduction-band bottom 0.27 eV above r²SCAN's, whose gap is 2.96 eV with the supercell's settings. These values leave out spin–orbit coupling, which narrows the ground state's gap by 0.18 eV. Unless it is said below, a deep level stays put while those edges move, so its depth changes by that edge's shift.", "At a charge of −1, it has 2 Te at 2.00 Å and 1 Bi at 2.42 Å, where O had 1 Te at 1.91 Å. At a charge of 0, with one unpaired electron and 77% of the atoms' spin on one N, it has 2 Te at 2.03 to 2.34 Å, where O had 2 Te at 1.91 to 2.33 Å. At a charge of +1, with two unpaired electrons and 74% of the atoms' spin on one N, it has 1 Te at 2.08 Å, where O had 1 Te at 1.91 Å.", "At a charge of 0 the defect can capture an electron from the conduction-band bottom, which frees 2.44 eV. The atoms then move, by 5.4 amu^½ Å in mass-weighted distance, and give 1.35 eV to phonons, so the emission peaks at 1.09 eV. Of that relaxation, 0.33 eV is the correction for the cell's size, mostly for the ions' polarisation beyond it. The motion and its forces are only those within the cell. By the forces that set off that motion, the phonons' mean energy is 40 meV, and so the Huang–Rhys factor is 33. That makes the band 0.55 eV wide at half its height in the cold, and 0.68 eV at 300 K. The two states' parabolas cross 0.22 eV up, which is the classical barrier to capture without light. Any error in HSE06's gap passes into these energies. Stiff modes rule the phonons' mean energy, so the Huang–Rhys factor is a lower bound. The electron is taken from its band's edge, though by this method it first traps itself in this crystal, by 0.64 eV, which would lower the zero-phonon line by as much. In our tests in GaN, this method's emission peaks were 0.15 to 0.9 eV too low.", "Another form of this crystal is 4 meV per atom lower, so this one may be unstable to a distortion that this supercell can't hold.", "The remaining notes are on the crystal's structure and ground state.", "Without spin–orbit coupling, a wide gap in r²SCAN of an oxide of Bi is typically within about 10% of the measured edge of absorption."]}, "run_times": {"this_property": ["Our DFT code, r²SCAN single point (24 atoms, 30 k-points): 22 s on 4 vCPUs (AMD EPYC).", "Our DFT code, HSE06 single point with band energies (24 atoms, 30 k-points, bands at 4 k-points): 3.7 min on 16 vCPUs (AMD EPYC).", "Our DFT code, r²SCAN single point with band energies (24 atoms, 60 k-points, bands at 4 k-points): 12 s on 16 vCPUs (AMD EPYC).", "Our DFT code, r²SCAN DFPT Γ-point phonons, permittivity and Born charges with their ground state (24 atoms, 30 k-points, further k-points of its own for the field's response): 97 s on 16 vCPUs (AMD EPYC).", "pydefect, finite-size charge corrections, 14 runs: 2 to 5 s each on 4 vCPUs, summing to 37 s.", "Its runs, timed or not, include those on the perfect crystal, and any on an element, but not those behind its hull of competing phases."]}}